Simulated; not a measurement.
{"formula": "CsSnBrF2", "space_group": "Cm", "property": "band gap", "method": {"name": "HSE06, without phonons or spin–orbit coupling, but for the values that name the coupling", "program": "dft"}, "notes": ["HSE06's band edges were sought on its k-mesh, at points where the ground state's bands lie at or near their edges, and where its own levels pointed to a narrower gap. So a place that symmetry doesn't fix is usually taken from those bands, and is only rough.", "The change that spin–orbit coupling makes to the gap is from HSE06 made self-consistent with it.", "Coordinates of k are in the reciprocal axes of the conventional cell."], "caution": "The crystal's structure or ground state is in some doubt; see the notes after the results.", "structure": {"cell": {"a": 6.14, "b": 6.254, "c": 7.359, "beta": 109.44}, "sites": [["Cs", "2a", 0, 0, 0], ["Sn", "2a", 0.3686, 0, 0.554], ["Br", "2a", 0.6304, 0, 0.2972], ["F", "4b", 0.098, 0.2822, 0.7236]], "relaxed_in": "r²SCAN+rVV10", "starting_structure": "a calculated one, made by putting other elements into a structure from the Materials Project or the Crystallography Open Database and relaxing it with the learned potential PET-OMat"}, "values": {"band_gap_eV": 4.37, "gap_type": "indirect", "valence_top_at": "near k = (0.44, 0.46, −0.25)", "conduction_bottom_at": "zone-boundary point k = (0, 0, 0.5)", "least_direct_gap_eV": 4.9, "least_direct_gap_at": "zone-boundary point k = (0, 0, 0.5)", "band_gap_with_spin_orbit_eV": 4.32, "least_direct_gap_with_spin_orbit_eV": 4.84}, "ground_state": {"method": "r²SCAN+rVV10", "program": "dft", "energy_above_hull_meV_per_atom": 40, "band_gap_eV": 3.74, "band_gap_with_spin_orbit_eV": 3.69, "magnetic_order": "none"}, "notes_on_the_results": {"notes": ["The remaining notes are on the crystal's structure and ground state.", "The crystal's relaxation moved far from the starting structure."], "on_the_method": {"known_error": "In our tests on ten ionic halides to which it gave 4 to 6 eV, HSE06 was 1.1 to 2.6 eV narrower than the measured band gap."}}, "run_times": {"this_property": ["HSE06 single point with band energies, 2 runs (5 atoms): 15 s (45 k-points, bands at 7 k-points) and 21 s (30 k-points, bands at 2 k-points) on 16 vCPUs (Intel Xeon).", "HSE06+SOC single point with band energies (5 atoms, 30 k-points, bands at 2 k-points): 59 s on 16 vCPUs (Intel Xeon).", "Together these used 25 vCPU-minutes."]}}